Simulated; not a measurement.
{"formula": "CaLaB", "space_group": "Cmcm", "property": "magnetic moments under pressure", "method": {"name": "r²SCAN, from cells of slightly less and more volume with the shape and atoms relaxed, at 0 K", "program": "dft", "known_error": "In our tests of r²SCAN on three strongly magnetic metals, the net moment's fall with pressure was within 12% of the measured one in two of them, but three times too small in YFe₂, and in 29 crystals whose d ln m/d ln V was 1 or more, another meta-GGA found no magnetic order in half, and typically differed by a factor of two in the rest."}, "caution": "The crystal's structure or ground state is in some doubt; see the notes after the results.", "structure": {"cell": {"a": 3.771, "b": 27.197, "c": 3.308}, "sites": [["Ca", "4c", 0, 0.1929, 0.25], ["La", "4c", 0, 0.4348, 0.25], ["B", "4c", 0, 0.0091, 0.25]], "relaxed_in": "r²SCAN", "starting_structure": "a calculated one from the Alexandria database"}, "values": {"log_moment_slope_with_log_volume": 9.75, "hydrostatic_bulk_modulus_GPa": 33.9}, "ground_state": {"method": "r²SCAN", "program": "dft", "energy_above_hull_meV_per_atom": 80, "magnetic_order": "ferromagnetic", "kind_of_order_is_decided_in_this_method": false}, "notes_on_the_results": {"notes": ["With 2% less and more volume (steps of 0.02 in ln V), and the shape and atoms relaxed, in the same magnetic order, the pressure changes by +0.69 and −0.66 GPa, which is a bulk modulus of 33.9 GPa. Each 1% of volume changes a by 0.30%, b by 0.48% and c by 0.22%.", "The integral of the spin density's size, which is 0.09 μB per atom, changes by −24.21% when squeezed and by +14.79% when stretched, so d ln m/d ln V is 9.75. The net moment changes by −0.046 and +0.029 μB per formula unit.", "The remaining notes are on the crystal's structure and ground state.", "The magnetic order is undecided, since a rougher run with opposed spins, which are slight within the atomic spheres, ended near or below parallel spins and wasn't followed up. DFT often gives a metal weak moments that the real one lacks, so this one's may not be real."]}, "run_times": {"this_property": ["r²SCAN relaxation in a fixed cell, 8 runs (6 atoms, 504 k-points, spin-polarised): from 27 s (1 step) to 1.8 min (4 steps) on 16 vCPUs (Intel Xeon), summing to 7.8 min."]}}